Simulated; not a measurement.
{"reaction": "MoCl5(OH) → MoCl5 + OH", "what": "Loss of OH from pentachloro(hydroxo)molybdenum as a radical, in the gas", "ligands": {"OH": "hydroxo"}, "about": "Each species is calculated as one uncharged molecule in vacuum, in its lowest form found, whatever its form in a real solid, liquid or vapour. Molecules are chosen to fill series, and some have never been made.", "series": ["Loss of X from MoCl5X as a radical, in the gas", "Loss of OH from Mo(OH)Z5 as a radical, in the gas"], "method": {"program": "The DFT code, in Gaussian basis sets, with all electrons and scalar relativity (X2C).", "structures": "Shapes, conformers and spins were searched with the learned potential OrbMol-v2. The lowest few of each spin were then relaxed in PBE0-D3(BJ), which also gave the harmonic vibrations. That used x2c-TZVPPall on C and H, and the energies' basis on other atoms.", "energies": "Single points on those structures, each with a search for lower electronic states, in x2c-TZVPPall (quadruple zeta from K on) with added diffuse functions, and with no counterpoise correction. Open shells are unrestricted, and so is a singlet where that lowers it. Each species has the spin that is lowest in ωB97M-V, which is the main method. ωB97M(2) is a double hybrid. Its second-order term can fail badly for a partly filled d shell, above all in the first row.", "CCSD(T)": "On restricted Hartree–Fock orbitals, in x2c-TZVPPall, plus MP2's change on going to x2c-QZVPPall with added diffuse functions. Hf to Hg instead have cc-pwCVTZ-PP and cc-pwCVQZ-PP, with core potentials. The valence is correlated, with any shells just under it, and the rest is frozen. It isn't extrapolated to a complete basis.", "thermal_terms": "An ideal gas at 1 bar, of rigid rotors with PBE0-D3(BJ)'s unscaled harmonic vibrations. The entropy of modes under about 100 cm⁻¹ is damped by Grimme's formula. Only one conformer counts, so entropies and free energies of floppy molecules are rough. All the methods share these terms, and the spin–orbit shift.", "charges_and_bond_orders": "Intrinsic charges and spin populations come from the DFT code's own form of intrinsic atomic orbitals, and bond orders are Wiberg–Mayer indices in similar orbitals.", "spin_orbit_coupling": "Its shift is that of self-consistent two-component PBE0, in a triple-zeta basis with spin–orbit core potentials on heavy atoms. A light degenerate radical has its first-order lowering instead, and a free F, Cl or Br atom has its hydride's shift plus that lowering (an atom's from the DFT code's built-in PBE atom)."}, "check_against_measurements": "This reaction counts as unchecked, as the check had too few cases like it. On 30 measured transition metals' bond enthalpies (nearly all to F, Cl or methyl, and none of them to Zr or Hf), ωB97M-V is off by a mean of 18 kJ/mol (4.8%), and passes the marks that were set beforehand.", "check_of_the_search": "Of 139 random reactions that were searched again, with 2.5 times the effort and other random starts, 0 of 263 species and 2 of 32 saddles came out over 4 kJ/mol lower. The largest fall in a barrier was 41 kJ/mol (13%). The reaction enthalpies moved by a mean of 0.1 kJ/mol (0.04%). That leaves out 1 whose repeat hadn't ended.", "products_less_reactants": {"enthalpy_at_298_K_kJ_per_mol": {"ωB97M-V": 168.6, "PBE0-D3(BJ)": 185.0, "r²SCAN-D4": 221.3, "ωB97M(2)": 203.1, "CCSD(T)": 190.4}, "agreement": "The 5 values agree on its sign. They span 53 kJ/mol, or 31% of ωB97M-V's.", "its_parts_kJ_per_mol": {"ωB97M-V electronic energy": 179.2, "spin–orbit shift": -2.6, "PBE0-D3(BJ) zero-point energy": -13.3, "heating to 298 K": 5.2}, "PBE0-D3(BJ)_entropy_at_298_K_J_per_mol_K": 151, "ωB97M-V_Gibbs_energy_at_1_bar_kJ_per_mol": {"298 K": 124, "500 K": 93, "700 K": 63}, "D3(BJ)_dispersion's_part_of_PBE0's_value_kJ_per_mol": 8.3}, "the_broken_bond_in_PBE0-D3(BJ)": {"ligand": "OH", "distances_Å": {"Mo–O": 1.834}, "bond_order": 1.1, "relaxed_force_constant_N_per_m": 357, "ligand's_intrinsic_charge_e": -0.16, "ligand's_Bader_charge_e": -0.36, "electronic_energy_to_part_the_unrelaxed_fragments_kJ_per_mol": 309, "their_relaxation_afterwards_kJ_per_mol": {"the rest": -112, "the ligand": 0}}, "ceilings_on_the_rate": {"method": "A rough ceiling, as no path was searched: the equilibrium constant, times the rate at which the two products would rejoin if every collision of hard spheres 5 Å across did so, and at most kT/h. A barrier to rejoining, a change of spin or the need to line up makes the real rate lower, perhaps by powers of ten. It's the forward rate alone, in the high-pressure limit, so a small molecule at a reactor's pressure can be far slower, and a surface far faster. The rates aren't checked against measurements, and an error of 10 kJ/mol changes one 8-fold at 300 °C. The methods share their entropies, whose error can be tenfold too, and isn't in the spread.", "200 °C": {"log10_of_the_rate_per_s": {"ωB97M-V": -0.7, "PBE0-D3(BJ)": -2.5, "r²SCAN-D4": -6.5, "ωB97M(2)": -4.5, "CCSD(T)": -3.1}, "spread_across_methods_in_powers_of_ten": 5.8, "in_ωB97M-V": {"set_by": "the products' parting", "ΔH_kJ_per_mol": 169, "log10_of_the_prefactor_of_exp(−ΔH/RT)_per_s": 17.9}}, "300 °C": {"log10_of_the_rate_per_s": {"ωB97M-V": 2.5, "PBE0-D3(BJ)": 1.0, "r²SCAN-D4": -2.3, "ωB97M(2)": -0.7, "CCSD(T)": 0.5}, "spread_across_methods_in_powers_of_ten": 4.8, "in_ωB97M-V": {"set_by": "the products' parting", "ΔH_kJ_per_mol": 168, "log10_of_the_prefactor_of_exp(−ΔH/RT)_per_s": 17.8}}, "400 °C": {"log10_of_the_rate_per_s": {"ωB97M-V": 4.7, "PBE0-D3(BJ)": 3.5, "r²SCAN-D4": 0.6, "ωB97M(2)": 2.0, "CCSD(T)": 3.0}, "spread_across_methods_in_powers_of_ten": 4.1, "in_ωB97M-V": {"set_by": "the products' parting", "ΔH_kJ_per_mol": 168, "log10_of_the_prefactor_of_exp(−ΔH/RT)_per_s": 17.7}}}, "species": [{"species": "MoCl5(OH)", "name": "pentachloro(hydroxo)molybdenum", "formula": "HCl5MoO", "spin": "singlet", "starts_relaxed": {"by the learned potential": 24, "by DFT, until clearly higher": 4}, "in_PBE0-D3(BJ)": {"bonds_to_the_centre": [{"ligand": "Cl", "count": 2, "distances_Å": {"Mo–Cl": 2.286}, "bond_order": 0.9, "relaxed_force_constant_N_per_m": 192, "ligand's_intrinsic_charge_e": -0.24}, {"ligand": "Cl", "count": 1, "distances_Å": {"Mo–Cl": 2.356}, "bond_order": 0.76, "relaxed_force_constant_N_per_m": 128, "ligand's_intrinsic_charge_e": -0.34}, {"ligand": "Cl", "count": 2, "distances_Å": {"Mo–Cl": 2.27}, "bond_order": 0.98, "relaxed_force_constant_N_per_m": 205, "ligand's_intrinsic_charge_e": -0.21}, {"ligand": "OH", "count": 1, "distances_Å": {"Mo–O": 1.834}, "bond_order": 1.1, "relaxed_force_constant_N_per_m": 357, "ligand's_intrinsic_charge_e": -0.16}], "angles_degrees": {"Cl–Mo–Cl": [84, 87, 88, 93, 101, 172, 175], "Cl–Mo–O": [80, 93, 95, 164]}, "centre's_charge_e": {"intrinsic": 1.41, "Bader": 2.45}, "dipole_moment_D": 1.55, "highest_filled_level_eV": -8.88, "orbital_gap_eV": 3.25, "zero_point_energy_kJ_per_mol": 53.6, "entropy_at_298_K_J_per_mol_K": 434, "strongest_harmonic_infrared_bands_[cm⁻¹,km/mol]": [[379, 128], [391, 170], [477, 161], [656, 363], [3808, 218]], "atoms_Å": "Mo 0.000 0.000 0.000; Cl -0.820 0.051 -2.133; Cl 1.219 -1.978 -0.388; Cl 1.872 1.007 -0.796; Cl -1.317 1.796 0.436; Cl 0.866 0.260 2.099; O -1.232 -1.242 0.551; H -1.086 -2.195 0.539"}}, {"species": "MoCl5", "name": "molybdenum pentachloride", "formula": "Cl5Mo", "spin": "doublet", "⟨S²⟩_in_ωB97M-V": 0.757, "starts_relaxed": {"by the learned potential": 16, "by DFT, until clearly higher": 6}, "in_PBE0-D3(BJ)": {"bonds_to_the_centre": [{"ligand": "Cl", "count": 2, "distances_Å": {"Mo–Cl": 2.229}, "bond_order": 1.02, "relaxed_force_constant_N_per_m": 234, "ligand's_intrinsic_charge_e": -0.21}, {"ligand": "Cl", "count": 2, "distances_Å": {"Mo–Cl": 2.291}, "bond_order": 0.89, "relaxed_force_constant_N_per_m": 210, "ligand's_intrinsic_charge_e": -0.31}, {"ligand": "Cl", "count": 1, "distances_Å": {"Mo–Cl": 2.205}, "bond_order": 1.07, "relaxed_force_constant_N_per_m": 226, "ligand's_intrinsic_charge_e": -0.17}], "angles_degrees": {"Cl–Mo–Cl": [89, 93, 119, 121, 174]}, "centre's_charge_e": {"intrinsic": 1.2, "Bader": 2.09}, "centre's_intrinsic_spin_population": 0.89, "dipole_moment_D": 0.82, "highest_filled_level_eV": -7.73, "orbital_gap_eV": 2.44, "zero_point_energy_kJ_per_mol": 17.7, "entropy_at_298_K_J_per_mol_K": 401, "strongest_harmonic_infrared_bands_[cm⁻¹,km/mol]": [[151, 13], [180, 4], [396, 198], [429, 148], [452, 115]], "atoms_Å": "Mo 0.000 0.000 0.000; Cl -1.721 0.029 -1.417; Cl -1.262 -1.284 1.418; Cl 0.102 1.559 1.590; Cl 1.571 -1.539 -0.168; Cl 1.106 1.438 -1.401"}}, {"species": "OH", "name": "hydroxyl radical", "formula": "HO", "smiles": "[OH]", "spin": "doublet", "⟨S²⟩_in_ωB97M-V": 0.753}], "run_times": ["search over shapes, conformers and spins, with the learned potential OrbMol-v2, 3 runs (2 to 8 atoms): 14 to 36 s each on 4 vCPUs (AMD EPYC, Intel Xeon).", "PBE0-D3(BJ) relaxations and vibrations, in the DFT code (8 atoms): 600 s on 8 vCPUs (AMD EPYC).", "single points in four functionals, with PBE0's charges and bond orders, in the DFT code (8 atoms): 132 s on 8 vCPUs (AMD EPYC).", "PBE0-D3(BJ) relaxations and vibrations, in the DFT code, 2 runs (2 to 6 atoms): 5 to 1,957 s each on 4 vCPUs (AMD EPYC).", "single points in four functionals, with PBE0's charges and bond orders, in the DFT code, 2 runs (2 to 6 atoms): 8 to 144 s each on 4 vCPUs (AMD EPYC).", "PBE0 single points without and with spin–orbit coupling, in the DFT code, 3 runs (2 to 8 atoms): 4 to 94 s each on 4 vCPUs (AMD EPYC).", "CCSD(T) in a triple-zeta basis, and MP2 in a quadruple-zeta one, in the DFT code, 2 runs (6 to 8 atoms): 116 to 484 s each on 16 vCPUs (AMD EPYC).", "CCSD(T) in a triple-zeta basis, and MP2 in a quadruple-zeta one, in the DFT code (2 atoms): 3 s on 4 vCPUs (AMD EPYC).", "PBE0-D3(BJ) single points of the two unrelaxed fragments, in the DFT code (6 atoms): 26 s on 4 vCPUs (AMD EPYC)."]}